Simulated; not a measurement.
{"formula": "ZrI2Cl", "space_group": "Amm2", "property": "relaxed structure and formation energy", "method": {"name": "r²SCAN+rVV10", "program": "our DFT code", "known_error": "On crystals of molecules or chains in our tests, it missed measured formation enthalpies by 0.07 eV per atom and volumes by 3% on average. Its competing phases and elements may have used any of our builds. Put on one zero, their energies agreed within 0.13 meV per atom in nine of ten, but about one magnetic run in fifty ended in another state."}, "notes": ["A learned potential took the relaxation's first steps, and DFT finished it. No distortion of lower symmetry was looked for, except any that an order of spins or orbitals brings, so the crystal may be unstable against one.", "The values with spin–orbit coupling rest on a further run, with no atom moved. All the others leave it out. In our tests on six compounds, our DFT code and VASP differed by 0.01 eV per atom on average in the coupling's effect on the formation energy.", "The hull is built from a list of measured and predicted phases of these elements, in the same method. Most of those were relaxed by a learned potential and then loosely by DFT, which in a few left the potential's cell as it was.", "In our tests the cohesive energies of 22 transition metals missed by 0.4 eV per atom on average, and a compound carries its elements' errors in proportion.", "A label such as I1 counts that element's sites, in the structure's order.", "The formation energy is relative to ω-Zr (lower in r²SCAN+rVV10 than its usual form), solid I₂ and Cl₂ molecules."], "caution": "Some of these results are doubtful; see the notes after them.", "values": {"formation_energy_eV_per_atom": -1.429, "energy_above_hull_meV_per_atom": 18, "cohesive_energy_eV_per_atom": 3.98, "band_gap_eV": 0.22, "gap_is_direct": false, "least_direct_gap_eV": 0.36, "density_g_per_cm3": 4.39, "volume_Å3_per_atom": 35.97, "magnetic_order": "none", "formation_energy_with_spin_orbit_eV_per_atom": -1.418, "band_gap_with_spin_orbit_eV": 0.21, "least_direct_gap_with_spin_orbit_eV": 0.35, "dimensions_of_bonding": 1, "is_polar": true, "nearest_neighbours_Å": {"Zr–Cl": 2.58, "Zr–I": 2.87}, "neighbours": {"Zr": "2 Cl at 2.58 Å (83° apart), 4 I (2 at 2.87, 1 at 2.89 and 1 at 2.93 Å) and 2 Zr at 3.09 and 3.28 Å [ZrCl₂I₄ octahedron, angles 83 to 97°]", "I1": "2 Zr at 2.89 Å (65° apart)", "I2": "2 Zr at 2.93 Å (68° apart)", "I3": "2 Zr at 2.87 Å (65° apart)", "Cl": "2 Zr at 2.58 Å (79° apart)"}, "lowest_mixture_of_other_formulas": [{"formula": "ZrI3", "space_group": "Pmmn", "share_of_atoms": 0.667, "formation_energy_eV_per_atom": -1.113, "structure_is_from": "the Materials Project"}, {"formula": "ZrCl4", "space_group": "P2/c", "share_of_atoms": 0.208, "formation_energy_eV_per_atom": -2.161, "structure_is_from": "the Materials Project"}, {"formula": "ZrCl2", "space_group": "R3m", "share_of_atoms": 0.125, "formation_energy_eV_per_atom": -2.04, "structure_is_from": "the Materials Project"}], "energy_above_that_mixture_meV_per_atom": 18}, "structure": {"cell": {"a": 6.374, "b": 12.38, "c": 7.294}, "sites": [["Zr", "4c", 0.2425, 0, 0], ["I", "2a", 0, 0, 0.3353], ["I", "2b", 0.5, 0, 0.6671], ["I", "4d", 0, 0.174, 0.8475], ["Cl", "4e", 0.5, 0.1383, 0.1398]], "relaxed_in": "r²SCAN+rVV10", "before_relaxation": {"source": "a calculated one from the Open Quantum Materials Database", "space_group": "Amm2", "cell": {"a": 6.405, "b": 12.808, "c": 7.549}, "sites": [["Zr", "4c", 0.2583, 0, 0], ["I", "2a", 0, 0, 0.3232], ["I", "2b", 0.5, 0, 0.6743], ["I", "4d", 0, 0.1669, 0.8524], ["Cl", "4e", 0.5, 0.1362, 0.1442]]}}, "notes_on_the_results": {"notes": ["With a gap as narrow as this crystal's, r²SCAN+rVV10 can put the wrong valley lowest, as it does in Ge.", "Through its 4 I and 2 Cl, Zr shares faces with 2 Zr.", "The strongest bonds, judged by their lengths, form chains, and the shortest contact between those is I–I at 4.00 Å.", "Another structure of this formula, one from OQMD in space group Cmcm, lies 9 meV per atom below the crystal. That structure has a formation energy of −1.438 eV per atom and 34.9 Å³ per atom, and is listed with 8 atoms in its primitive cell. On its own mesh of k-points, that structure's gap is zero in r²SCAN+rVV10 (a full calculation may find another magnetic order, and a gap that differs by about 1 eV).", "No lower state came from starting with parallel or opposed spins.", "The band gap is indirect, from the zone-boundary point k = (0.5, 0.5, 0.5) to the zone-boundary point k = (0, 0.5, 0.5). The least direct gap lies at the zone-boundary point k = (0.5, 0.5, 0.5). Here k is in the reciprocal axes of the conventional cell.", "Spin–orbit coupling changes the gap by at most a third, and on average narrows the direct gaps by under a third of the least one, so the bands are taken not to be inverted by it.", "In r²SCAN+rVV10, a gap as narrow as this crystal's is often half the real one, or less."]}, "run_times": {"relaxation_and_ground_state": ["The learned potential PET-MAD, first guess at the structure, which DFT may not use (8 atoms): 11 s on 4 vCPUs (Intel Xeon).", "Our DFT code, r²SCAN+rVV10 single point, 6 runs (8 atoms): from 10 s (48 k-points, light settings) to 30 s (192 k-points) on 4 vCPUs (Intel Xeon), summing to 1.9 min.", "Our DFT code, r²SCAN+rVV10 relaxation, 2 runs (8 atoms): 13 s (72 k-points, 7 steps) and 25 s (120 k-points, 6 steps) on 16 vCPUs (Intel Xeon).", "Our DFT code, r²SCAN+rVV10 single point with band energies (8 atoms, 96 k-points, bands at 86 k-points): 43 s on 16 vCPUs (Intel Xeon).", "Our DFT code, r²SCAN+rVV10 single point with band energies, 2 runs (8 atoms, 96 k-points): 20 s (bands at 10 k-points) and 42 s (bands at 43 k-points) on 4 vCPUs (Intel Xeon).", "Our DFT code, r²SCAN+rVV10+SOC single point with band energies, 2 runs (8 atoms, 48 k-points): 15 s (with a search for the band edges over many further k-points) and 24 s (bands at 11 k-points) on 16 vCPUs (Intel Xeon).", "Together these used 44 vCPU-minutes."]}}